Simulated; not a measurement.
{"material": "amorphous BaMgO₂ on GaN", "family": "amorphous insulators on GaN and silicon carbide", "design": {"channel": "GaN", "host": "Mg", "guest": "Ba", "share": 0.5, "nitrogen": 0}, "what": "one periodic stack of amorphous BaMgO₂ and GaN(0001), with two interfaces", "formula": "Ba28Ga120Mg28H18N120O65", "method": "Quenched from the melt with the learned potential PET-MAD, and partly relaxed in r²SCAN with the channel's inner planes held. The barriers use this stack's line-up, HSE06 edges for the channel, and dielectric-dependent PBE0 edges for the vibrating glass. The channel is two mirrored halves, whose backs are capped with hydrogen and face each other across a gap.", "check_against_measurements": {"summary": "Barriers for holes were compared with 18 photoemission values from three groups, mostly of simple oxides on GaN. A change of insulator within one group's values was 0.63 eV off, against 1.03 eV for predicting no change, but among the metal oxides alone it was hardly better than predicting no change. Barriers for electrons failed the same check (1.6 eV off, no better than no change), and oxynitrides, the interface's own dipole and the other properties are unchecked.", "properties": {"barrier for holes": {"bar": "missed, with an error in a change of 0.63 eV, where 0.5 was allowed and predicting no change gives 1.03", "least_change_taken_as_resolved": "0.65 eV"}}, "failed": {"barrier for electrons": "an error in a change of 1.63 eV, against a bar of 0.50 and 1.60 for predicting no change"}}, "known_limit": "Against 12 measured cases on GaN and SiC, ten of this method's conduction edges were within about 0.8 eV, as often high as low. MgO's was about 3 eV too low, and that of an oxide of Al and Ti 1.5 eV too high. So a change in the barrier for electrons between insulators was no better than predicting none.", "caveats": ["By our own rule, a cell is partly crystallised if its cations' strongest Bragg peak is over half a perfect crystal's. Glassy ones have 0.15 to 0.4 of it, and some lie between.", "The hybrid's gaps of these glasses can miss those of real films by about 2 eV either way. Silica's is 9.9 eV against a measured 8.9 (Afanas'ev and Stesmans, 2000), and MgO's barriers on GaN are 2.3 eV for holes and 0.1 for electrons, against a measured 1.2 and 2.8 (Supardan and colleagues, 2019)."], "against_photoemission": "This very pair wasn't compared. In the check's MgO on GaN, the insulator's conduction edge over the channel's valence edge is 2.91 eV below one group's measured value, and the barrier for holes is 1.12 eV above one group's measured value. This design may miss by another amount.", "quench_ps": 13.8, "partly_crystallised": false, "strongest_bragg_peak_of_the_cations": 0.178, "barriers_ev": {"electrons": 1.382, "holes": 0.154}, "r2scan_gap_at_one_k_point_ev": 1.351, "largest_force_left_ev_angstrom": 0.182, "structure_from_learned_potential": {"lattice_angstrom": [[9.567, 5.524, 0.0], [-9.567, 5.524, 0.0], [0.0, 0.0, 51.466]], "sites_fractional": [["Ga", 0.0055, 0.5019, 0.5454], ["Ga", 0.1693, 0.8369, 0.5457], ["Ga", 0.0025, 0.0029, 0.5346], ["Ga", 0.1687, 0.3364, 0.5455], ["Ga", 0.3451, 0.6833, 0.5465], ["Ga", 0.3329, 0.1634, 0.5469], ["Ga", 0.5003, 0.5018, 0.5491], ["Ga", 0.6742, 0.8335, 0.5474], ["Ga", 0.505, 0.0072, 0.5453], ["Ga", 0.6658, 0.3329, 0.5357], ["Ga", 0.8334, 0.6663, 0.5482], ["Ga", 0.8342, 0.1679, 0.5457], ["N", 0.1698, 0.6706, 0.533], ["N", 0.334, 0.0011, 0.5324], ["N", 0.172, 0.1712, 0.5318], ["N", 0.3369, 0.5063, 0.5344], ["N", 0.5144, 0.8447, 0.5326], ["N", 0.497, 0.3333, 0.5334], ["N", 0.6672, 0.6626, 0.5342], ["N", 0.8345, 0.003, 0.5319], ["N", 0.6723, 0.1696, 0.5308], ["N", 0.8363, 0.5023, 0.5329], ["N", 0.998, 0.8313, 0.5325], ["N", 0.0019, 0.3341, 0.5326], ["Ga", 0.1682, 0.6673, 0.4952], ["Ga", 0.3335, 0.0, 0.495], ["Ga", 0.1705, 0.1706, 0.4936], ["Ga", 0.3346, 0.5021, 0.4959], ["Ga", 0.5018, 0.8345, 0.4952], ["Ga", 0.4965, 0.3339, 0.4944], ["Ga", 0.6663, 0.6658, 0.496], ["Ga", 0.8294, 0.9997, 0.4938], ["Ga", 0.6669, 0.1641, 0.4933], ["Ga", 0.8367, 0.5032, 0.4941], ["Ga", 0.9998, 0.8295, 0.4939], ["Ga", 0.0002, 0.3333, 0.495], ["N", 0.0, 0.5, 0.4823], ["N", 0.1667, 0.8333, 0.4823], ["N", 0.0, 0.0, 0.4823], ["N", 0.1667, 0.3333, 0.4823], ["N", 0.3333, 0.6667, 0.4823], ["N", 0.3333, 0.1667, 0.4823], ["N", 0.5, 0.5, 0.4823], ["N", 0.6667, 0.8333, 0.4823], ["N", 0.5, 0.0, 0.4823], ["N", 0.6667, 0.3333, 0.4823], ["N", 0.8333, 0.6667, 0.4823], ["N", 0.8333, 0.1667, 0.4823], ["Ga", 0.0, 0.5, 0.4442], ["Ga", 0.1667, 0.8333, 0.4442], ["Ga", 0.0, 0.0, 0.4442], ["Ga", 0.1667, 0.3333, 0.4442], ["Ga", 0.3333, 0.6667, 0.4442], ["Ga", 0.3333, 0.1667, 0.4442], ["Ga", 0.5, 0.5, 0.4442], ["Ga", 0.6667, 0.8333, 0.4442], ["Ga", 0.5, 0.0, 0.4442], ["Ga", 0.6667, 0.3333, 0.4442], ["Ga", 0.8333, 0.6667, 0.4442], ["Ga", 0.8333, 0.1667, 0.4442], ["N", 0.1667, 0.6667, 0.4318], ["N", 0.3333, 1.0, 0.4318], ["N", 0.1667, 0.1667, 0.4318], ["N", 0.3333, 0.5, 0.4318], ["N", 0.5, 0.8333, 0.4318], ["N", 0.5, 0.3333, 0.4318], ["N", 0.6667, 0.6667, 0.4318], ["N", 0.8333, 1.0, 0.4318], ["N", 0.6667, 0.1667, 0.4318], ["N", 0.8333, 0.5, 0.4318], ["N", 0.0, 0.8333, 0.4318], ["N", 1.0, 0.3333, 0.4318], ["Ga", 0.1667, 0.6667, 0.3938], ["Ga", 0.3333, 1.0, 0.3938], ["Ga", 0.1667, 0.1667, 0.3938], ["Ga", 0.3333, 0.5, 0.3938], ["Ga", 0.5, 0.8333, 0.3938], ["Ga", 0.5, 0.3333, 0.3938], ["Ga", 0.6667, 0.6667, 0.3938], ["Ga", 0.8333, 1.0, 0.3938], ["Ga", 0.6667, 0.1667, 0.3938], ["Ga", 0.8333, 0.5, 0.3938], ["Ga", 0.0, 0.8333, 0.3938], ["Ga", 1.0, 0.3333, 0.3938], ["N", 0.0, 0.5, 0.3813], ["N", 0.1667, 0.8333, 0.3813], ["N", 0.0, 0.0, 0.3813], ["N", 0.1667, 0.3333, 0.3813], ["N", 0.3333, 0.6667, 0.3813], ["N", 0.3333, 0.1667, 0.3813], ["N", 0.5, 0.5, 0.3813], ["N", 0.6667, 0.8333, 0.3813], ["N", 0.5, 0.0, 0.3813], ["N", 0.6667, 0.3333, 0.3813], ["N", 0.8333, 0.6667, 0.3813], ["N", 0.8333, 0.1667, 0.3813], ["Ga", 0.0, 0.5, 0.3433], ["Ga", 0.1667, 0.8333, 0.3433], ["Ga", 0.0, 0.0, 0.3433], ["Ga", 0.1667, 0.3333, 0.3433], ["Ga", 0.3333, 0.6667, 0.3433], ["Ga", 0.3333, 0.1667, 0.3433], ["Ga", 0.5, 0.5, 0.3433], ["Ga", 0.6667, 0.8333, 0.3433], ["Ga", 0.5, 0.0, 0.3433], ["Ga", 0.6667, 0.3333, 0.3433], ["Ga", 0.8333, 0.6667, 0.3433], ["Ga", 0.8333, 0.1667, 0.3433], ["N", 0.1667, 0.6667, 0.3309], ["N", 0.3333, 1.0, 0.3309], ["N", 0.1667, 0.1667, 0.3309], ["N", 0.3333, 0.5, 0.3309], ["N", 0.5, 0.8333, 0.3309], ["N", 0.5, 0.3333, 0.3309], ["N", 0.6667, 0.6667, 0.3309], ["N", 0.8333, 1.0, 0.3309], ["N", 0.6667, 0.1667, 0.3309], ["N", 0.8333, 0.5, 0.3309], ["N", 0.0, 0.8333, 0.3309], ["N", 1.0, 0.3333, 0.3309], ["H", 0.3333, 1.0, 0.3111], ["H", 0.1667, 0.1667, 0.3111], ["H", 0.3333, 0.5, 0.3111], ["H", 0.5, 0.8333, 0.3111], ["H", 0.6667, 0.6667, 0.3111], ["H", 0.6667, 0.1667, 0.3111], ["H", 0.8333, 0.5, 0.3111], ["H", 0.0, 0.8333, 0.3111], ["H", 1.0, 0.3333, 0.3111], ["Ga", 0.0092, 0.5048, 0.9995], ["Ga", 0.1669, 0.8345, 0.0074], ["Ga", 0.9969, 0.0002, 0.9958], ["Ga", 0.1671, 0.3315, 0.9978], ["Ga", 0.3415, 0.6726, 0.9993], ["Ga", 0.3354, 0.1716, 0.9965], ["Ga", 0.5, 0.5032, 0.0096], ["Ga", 0.6708, 0.8408, 0.9991], ["Ga", 0.4975, 0.0037, 0.9982], ["Ga", 0.6698, 0.3531, 0.0019], ["Ga", 0.8159, 0.6417, 0.9998], ["Ga", 0.8339, 0.1728, 0.9991], ["N", 0.1748, 0.6712, 0.0132], ["N", 0.3316, 0.0055, 0.0124], ["N", 0.1662, 0.1635, 0.0104], ["N", 0.3313, 0.5012, 0.0132], ["N", 0.504, 0.8401, 0.0124], ["N", 0.4965, 0.3336, 0.014], ["N", 0.6688, 0.6718, 0.0131], ["N", 0.8369, 0.005, 0.0121], ["N", 0.6628, 0.1756, 0.0108], ["N", 0.8456, 0.5006, 0.015], ["N", 0.9903, 0.824, 0.009], ["N", 0.0051, 0.3366, 0.012], ["Ga", 0.1673, 0.6648, 0.0513], ["Ga", 0.3361, 0.0033, 0.0508], ["Ga", 0.1666, 0.1662, 0.0489], ["Ga", 0.3296, 0.4995, 0.0513], ["Ga", 0.5007, 0.8344, 0.05], ["Ga", 0.499, 0.3302, 0.0518], ["Ga", 0.6695, 0.6705, 0.0516], ["Ga", 0.8344, 0.0014, 0.0497], ["Ga", 0.6667, 0.1674, 0.0496], ["Ga", 0.8356, 0.5, 0.0517], ["Ga", 0.9967, 0.8331, 0.0502], ["Ga", 0.0004, 0.3332, 0.0498], ["N", 0.0, 0.5, 0.0629], ["N", 0.1667, 0.8333, 0.0629], ["N", 0.0, 0.0, 0.0629], ["N", 0.1667, 0.3333, 0.0629], ["N", 0.3333, 0.6667, 0.0629], ["N", 0.3333, 0.1667, 0.0629], ["N", 0.5, 0.5, 0.0629], ["N", 0.6667, 0.8333, 0.0629], ["N", 0.5, 0.0, 0.0629], ["N", 0.6667, 0.3333, 0.0629], ["N", 0.8333, 0.6667, 0.0629], ["N", 0.8333, 0.1667, 0.0629], ["Ga", 0.0, 0.5, 0.1009], ["Ga", 0.1667, 0.8333, 0.1009], ["Ga", 0.0, 0.0, 0.1009], ["Ga", 0.1667, 0.3333, 0.1009], ["Ga", 0.3333, 0.6667, 0.1009], ["Ga", 0.3333, 0.1667, 0.1009], ["Ga", 0.5, 0.5, 0.1009], ["Ga", 0.6667, 0.8333, 0.1009], ["Ga", 0.5, 0.0, 0.1009], ["Ga", 0.6667, 0.3333, 0.1009], ["Ga", 0.8333, 0.6667, 0.1009], ["Ga", 0.8333, 0.1667, 0.1009], ["N", 0.1667, 0.6667, 0.1134], ["N", 0.3333, 1.0, 0.1134], ["N", 0.1667, 0.1667, 0.1134], ["N", 0.3333, 0.5, 0.1134], ["N", 0.5, 0.8333, 0.1134], ["N", 0.5, 0.3333, 0.1134], ["N", 0.6667, 0.6667, 0.1134], ["N", 0.8333, 1.0, 0.1134], ["N", 0.6667, 0.1667, 0.1134], ["N", 0.8333, 0.5, 0.1134], ["N", 0.0, 0.8333, 0.1134], ["N", 1.0, 0.3333, 0.1134], ["Ga", 0.1667, 0.6667, 0.1514], ["Ga", 0.3333, 1.0, 0.1514], ["Ga", 0.1667, 0.1667, 0.1514], ["Ga", 0.3333, 0.5, 0.1514], ["Ga", 0.5, 0.8333, 0.1514], ["Ga", 0.5, 0.3333, 0.1514], ["Ga", 0.6667, 0.6667, 0.1514], ["Ga", 0.8333, 1.0, 0.1514], ["Ga", 0.6667, 0.1667, 0.1514], ["Ga", 0.8333, 0.5, 0.1514], ["Ga", 0.0, 0.8333, 0.1514], ["Ga", 1.0, 0.3333, 0.1514], ["N", 0.0, 0.5, 0.1638], ["N", 0.1667, 0.8333, 0.1638], ["N", 0.0, 0.0, 0.1638], ["N", 0.1667, 0.3333, 0.1638], ["N", 0.3333, 0.6667, 0.1638], ["N", 0.3333, 0.1667, 0.1638], ["N", 0.5, 0.5, 0.1638], ["N", 0.6667, 0.8333, 0.1638], ["N", 0.5, 0.0, 0.1638], ["N", 0.6667, 0.3333, 0.1638], ["N", 0.8333, 0.6667, 0.1638], ["N", 0.8333, 0.1667, 0.1638], ["Ga", 0.0, 0.5, 0.2019], ["Ga", 0.1667, 0.8333, 0.2019], ["Ga", 0.0, 0.0, 0.2019], ["Ga", 0.1667, 0.3333, 0.2019], ["Ga", 0.3333, 0.6667, 0.2019], ["Ga", 0.3333, 0.1667, 0.2019], ["Ga", 0.5, 0.5, 0.2019], ["Ga", 0.6667, 0.8333, 0.2019], ["Ga", 0.5, 0.0, 0.2019], ["Ga", 0.6667, 0.3333, 0.2019], ["Ga", 0.8333, 0.6667, 0.2019], ["Ga", 0.8333, 0.1667, 0.2019], ["N", 0.1667, 0.6667, 0.2143], ["N", 0.3333, 1.0, 0.2143], ["N", 0.1667, 0.1667, 0.2143], ["N", 0.3333, 0.5, 0.2143], ["N", 0.5, 0.8333, 0.2143], ["N", 0.5, 0.3333, 0.2143], ["N", 0.6667, 0.6667, 0.2143], ["N", 0.8333, 1.0, 0.2143], ["N", 0.6667, 0.1667, 0.2143], ["N", 0.8333, 0.5, 0.2143], ["N", 0.0, 0.8333, 0.2143], ["N", 1.0, 0.3333, 0.2143], ["H", 0.3333, 1.0, 0.2341], ["H", 0.1667, 0.1667, 0.2341], ["H", 0.3333, 0.5, 0.2341], ["H", 0.5, 0.8333, 0.2341], ["H", 0.6667, 0.6667, 0.2341], ["H", 0.6667, 0.1667, 0.2341], ["H", 0.8333, 0.5, 0.2341], ["H", 0.0, 0.8333, 0.2341], ["H", 1.0, 0.3333, 0.2341], ["O", 0.8536, 0.09, 0.9118], ["O", 0.1545, 0.3149, 0.5811], ["Ba", 0.4112, 0.7236, 0.7653], ["O", 0.8158, 0.6279, 0.785], ["O", 0.3983, 0.0108, 0.6305], ["Mg", 0.9811, 0.5154, 0.6459], ["Ba", 0.0232, 0.1245, 0.8355], ["Mg", 0.1811, 0.5122, 0.949], ["O", 0.6394, 0.3177, 0.7605], ["O", 0.1329, 0.6834, 0.6301], ["Ba", 0.0679, 0.7877, 0.9408], ["O", 0.1946, 0.5735, 0.7257], ["O", 0.928, 0.4349, 0.7491], ["O", 0.594, 0.7138, 0.7934], ["Ba", 0.996, 0.9748, 0.5953], ["Mg", 0.9076, 0.1063, 0.7767], ["Ba", 0.3134, 0.7617, 0.8922], ["Ba", 0.3663, 0.185, 0.6597], ["Mg", 0.4491, 0.1981, 0.7484], ["O", 0.5199, 0.0737, 0.5781], ["O", 0.3698, 0.3223, 0.7356], ["O", 0.056, 0.1689, 0.7488], ["O", 0.8284, 0.1768, 0.9643], ["O", 0.3807, 0.2037, 0.9622], ["O", 0.1839, 0.0547, 0.6954], ["O", 0.7507, 0.0601, 0.7531], ["Ba", 0.1133, 0.8684, 0.7877], ["O", 0.9586, 0.2722, 0.7987], ["Mg", 0.0736, 0.4216, 0.7736], ["O", 0.309, 0.1185, 0.7758], ["Mg", 0.2858, 0.4587, 0.7327], ["O", 0.3104, 0.8506, 0.6844], ["Mg", 0.9928, 0.319, 0.5946], ["Mg", 0.2759, 0.959, 0.7114], ["Ba", 0.2684, 0.5636, 0.6113], ["O", 0.5909, 0.1802, 0.9145], ["Mg", 0.3486, 0.1561, 0.8139], ["O", 0.2621, 0.9849, 0.9131], ["O", 0.7414, 0.5751, 0.7238], ["Mg", 0.3156, 0.3151, 0.5983], ["O", 0.0051, 0.4945, 0.5812], ["Ba", 0.6563, 0.7977, 0.874], ["Mg", 0.1636, 0.6871, 0.7001], ["Mg", 0.6623, 0.055, 0.902], ["Ba", 0.5977, 0.9396, 0.6079], ["Ba", 0.1296, 0.1763, 0.9244], ["O", 0.5493, 0.263, 0.825], ["Mg", 0.0158, 0.4056, 0.7107], ["O", 0.4815, 0.6249, 0.7254], ["O", 0.9162, 0.9244, 0.6382], ["Mg", 0.894, 0.1152, 0.7242], ["O", 0.393, 0.3648, 0.9032], ["O", 0.8251, 0.1689, 0.581], ["Mg", 0.422, 0.0843, 0.9384], ["Mg", 0.8223, 0.014, 0.9477], ["O", 0.8587, 0.6554, 0.5833], ["Mg", 0.3123, 0.8268, 0.6469], ["O", 0.3525, 0.6617, 0.9641], ["Ba", 0.6885, 0.6497, 0.6179], ["O", 0.2712, 0.9749, 0.8315], ["O", 0.265, 0.4489, 0.771], ["O", 0.2699, 0.3176, 0.635], ["Mg", 0.7863, 0.7762, 0.8073], ["Ba", 0.0062, 0.1837, 0.659], ["Mg", 0.0393, 0.6751, 0.5971], ["Ba", 0.8429, 0.4299, 0.8126], ["Ba", 0.5435, 0.0301, 0.8229], ["O", 0.5368, 0.8605, 0.9137], ["O", 0.9904, 0.6376, 0.9045], ["O", 0.7942, 0.4941, 0.6383], ["O", 0.47, 0.0771, 0.7231], ["O", 0.1398, 0.332, 0.8647], ["O", 0.3033, 0.1525, 0.5822], ["Mg", 0.0883, 0.6303, 0.7482], ["Ba", 0.4413, 0.1924, 0.8784], ["O", 0.8461, 0.8058, 0.8433], ["O", 0.1596, 0.8551, 0.5809], ["O", 0.824, 0.2322, 0.7082], ["O", 0.6266, 0.0234, 0.8639], ["O", 0.0311, 0.5376, 0.9645], ["Mg", 0.1842, 0.19, 0.7188], ["Ba", 0.0367, 0.7731, 0.8617], ["O", 0.4577, 0.9736, 0.9638], ["O", 0.8335, 0.9507, 0.7035], ["O", 0.6702, 0.8415, 0.9639], ["O", 0.5179, 0.4324, 0.6812], ["Ba", 0.4659, 0.468, 0.9457], ["O", 0.9217, 0.9516, 0.7908], ["Ba", 0.9489, 0.8339, 0.6828], ["O", 0.0073, 0.5296, 0.6836], ["Ba", 0.5252, 0.4568, 0.7936], ["O", 0.196, 0.3542, 0.9629], ["O", 0.1493, 0.6304, 0.7832], ["O", 0.3796, 0.7429, 0.5797], ["Ba", 0.9786, 0.4018, 0.8853], ["O", 0.4896, 0.477, 0.5846], ["Ba", 0.2351, 0.5132, 0.827], ["Mg", 0.5035, 0.836, 0.9502], ["Mg", 0.5395, 0.4859, 0.7178], ["O", 0.0256, 0.5505, 0.8455], ["Mg", 0.7896, 0.5057, 0.7541], ["Ba", 0.7353, 0.405, 0.6868], ["Mg", 0.3051, 0.4574, 0.8854], ["O", 0.2587, 0.269, 0.8125], ["O", 0.4049, 0.629, 0.8641], ["O", 0.1436, 0.3268, 0.7021], ["Ba", 0.7628, 0.7958, 0.7469], ["Ba", 0.3649, 0.5324, 0.6737], ["Ba", 0.7928, 0.3579, 0.942], ["Mg", 0.2228, 0.2463, 0.7736], ["Ba", 0.5761, 0.9522, 0.6991], ["O", 0.9656, 0.3441, 0.6305], ["Ba", 0.7232, 0.3391, 0.6], ["Mg", 0.7417, 0.2313, 0.7444], ["O", 0.9856, 0.9902, 0.9603], ["Mg", 0.3396, 0.0052, 0.5951], ["O", 0.122, 0.791, 0.7284], ["O", 0.7254, 0.8404, 0.5813], ["O", 0.2077, 0.5077, 0.9123], ["O", 0.4436, 0.7461, 0.6434], ["O", 0.7063, 0.495, 0.9739]]}, "structure_after_r2scan": {"lattice_angstrom": [[9.567, 5.524, 0.0], [-9.567, 5.524, 0.0], [0.0, 0.0, 51.466]], "sites_fractional": [["Ga", 0.004, 0.4992, 0.5457], ["Ga", 0.1677, 0.834, 0.546], ["Ga", 0.0021, 0.0018, 0.5355], ["Ga", 0.1669, 0.3348, 0.5455], ["Ga", 0.3436, 0.6796, 0.5468], ["Ga", 0.3311, 0.1609, 0.5471], ["Ga", 0.4978, 0.4988, 0.5494], ["Ga", 0.6724, 0.8308, 0.5476], ["Ga", 0.5033, 0.0051, 0.5455], ["Ga", 0.6652, 0.3319, 0.5365], ["Ga", 0.8317, 0.6643, 0.5485], ["Ga", 0.8326, 0.165, 0.5456], ["N", 0.1688, 0.6682, 0.5333], ["N", 0.3324, 0.999, 0.5325], ["N", 0.1713, 0.17, 0.5319], ["N", 0.3356, 0.504, 0.5342], ["N", 0.5123, 0.8424, 0.5328], ["N", 0.4958, 0.331, 0.5335], ["N", 0.6654, 0.6602, 0.5342], ["N", 0.8335, 0.0004, 0.5318], ["N", 0.6705, 0.1678, 0.531], ["N", 0.8356, 0.501, 0.533], ["N", 0.9974, 0.83, 0.5327], ["N", 0.0, 0.332, 0.5325], ["Ga", 0.1681, 0.6671, 0.4955], ["Ga", 0.3332, 0.9997, 0.4952], ["Ga", 0.1701, 0.1703, 0.4939], ["Ga", 0.3344, 0.5018, 0.4961], ["Ga", 0.5017, 0.8344, 0.4954], ["Ga", 0.4965, 0.3337, 0.4947], ["Ga", 0.666, 0.6654, 0.4962], ["Ga", 0.8297, 0.9995, 0.494], ["Ga", 0.6668, 0.1642, 0.4936], ["Ga", 0.8365, 0.5029, 0.4945], ["Ga", 0.9997, 0.8296, 0.4943], ["Ga", 0.0001, 0.3333, 0.4951], ["N", 0.0, 0.5, 0.4823], ["N", 0.1667, 0.8333, 0.4823], ["N", 0.0, 0.0, 0.4823], ["N", 0.1667, 0.3333, 0.4823], ["N", 0.3333, 0.6667, 0.4823], ["N", 0.3333, 0.1667, 0.4823], ["N", 0.5, 0.5, 0.4823], ["N", 0.6667, 0.8333, 0.4823], ["N", 0.5, 0.0, 0.4823], ["N", 0.6667, 0.3333, 0.4823], ["N", 0.8333, 0.6667, 0.4823], ["N", 0.8333, 0.1667, 0.4823], ["Ga", 0.0, 0.5, 0.4442], ["Ga", 0.1667, 0.8333, 0.4442], ["Ga", 0.0, 0.0, 0.4442], ["Ga", 0.1667, 0.3333, 0.4442], ["Ga", 0.3333, 0.6667, 0.4442], ["Ga", 0.3333, 0.1667, 0.4442], ["Ga", 0.5, 0.5, 0.4442], ["Ga", 0.6667, 0.8333, 0.4442], ["Ga", 0.5, 0.0, 0.4442], ["Ga", 0.6667, 0.3333, 0.4442], ["Ga", 0.8333, 0.6667, 0.4442], ["Ga", 0.8333, 0.1667, 0.4442], ["N", 0.1667, 0.6667, 0.4318], ["N", 0.3333, 1.0, 0.4318], ["N", 0.1667, 0.1667, 0.4318], ["N", 0.3333, 0.5, 0.4318], ["N", 0.5, 0.8333, 0.4318], ["N", 0.5, 0.3333, 0.4318], ["N", 0.6667, 0.6667, 0.4318], ["N", 0.8333, 1.0, 0.4318], ["N", 0.6667, 0.1667, 0.4318], ["N", 0.8333, 0.5, 0.4318], ["N", 0.0, 0.8333, 0.4318], ["N", 1.0, 0.3333, 0.4318], ["Ga", 0.1667, 0.6667, 0.3938], ["Ga", 0.3333, 1.0, 0.3938], ["Ga", 0.1667, 0.1667, 0.3938], ["Ga", 0.3333, 0.5, 0.3938], ["Ga", 0.5, 0.8333, 0.3938], ["Ga", 0.5, 0.3333, 0.3938], ["Ga", 0.6667, 0.6667, 0.3938], ["Ga", 0.8333, 1.0, 0.3938], ["Ga", 0.6667, 0.1667, 0.3938], ["Ga", 0.8333, 0.5, 0.3938], ["Ga", 0.0, 0.8333, 0.3938], ["Ga", 1.0, 0.3333, 0.3938], ["N", 0.0, 0.5, 0.3813], ["N", 0.1667, 0.8333, 0.3813], ["N", 0.0, 0.0, 0.3813], ["N", 0.1667, 0.3333, 0.3813], ["N", 0.3333, 0.6667, 0.3813], ["N", 0.3333, 0.1667, 0.3813], ["N", 0.5, 0.5, 0.3813], ["N", 0.6667, 0.8333, 0.3813], ["N", 0.5, 0.0, 0.3813], ["N", 0.6667, 0.3333, 0.3813], ["N", 0.8333, 0.6667, 0.3813], ["N", 0.8333, 0.1667, 0.3813], ["Ga", 0.0, 0.5, 0.3433], ["Ga", 0.1667, 0.8333, 0.3433], ["Ga", 0.0, 0.0, 0.3433], ["Ga", 0.1667, 0.3333, 0.3433], ["Ga", 0.3333, 0.6667, 0.3433], ["Ga", 0.3333, 0.1667, 0.3433], ["Ga", 0.5, 0.5, 0.3433], ["Ga", 0.6667, 0.8333, 0.3433], ["Ga", 0.5, 0.0, 0.3433], ["Ga", 0.6667, 0.3333, 0.3433], ["Ga", 0.8333, 0.6667, 0.3433], ["Ga", 0.8333, 0.1667, 0.3433], ["N", 0.1667, 0.6667, 0.3309], ["N", 0.3333, 1.0, 0.3309], ["N", 0.1667, 0.1667, 0.3309], ["N", 0.3333, 0.5, 0.3309], ["N", 0.5, 0.8333, 0.3309], ["N", 0.5, 0.3333, 0.3309], ["N", 0.6667, 0.6667, 0.3309], ["N", 0.8333, 1.0, 0.3309], ["N", 0.6667, 0.1667, 0.3309], ["N", 0.8333, 0.5, 0.3309], ["N", 0.0, 0.8333, 0.3309], ["N", 1.0, 0.3333, 0.3309], ["H", 0.3333, 1.0, 0.3111], ["H", 0.1667, 0.1667, 0.3111], ["H", 0.3333, 0.5, 0.3111], ["H", 0.5, 0.8333, 0.3111], ["H", 0.6667, 0.6667, 0.3111], ["H", 0.6667, 0.1667, 0.3111], ["H", 0.8333, 0.5, 0.3111], ["H", 0.0, 0.8333, 0.3111], ["H", 1.0, 0.3333, 0.3111], ["Ga", 0.0043, 0.5018, 0.9994], ["Ga", 0.1665, 0.833, 0.0066], ["Ga", 0.9933, 0.9981, 0.9959], ["Ga", 0.1644, 0.3274, 0.9981], ["Ga", 0.3367, 0.6676, 0.9991], ["Ga", 0.334, 0.1694, 0.9969], ["Ga", 0.4999, 0.5021, 0.0084], ["Ga", 0.6675, 0.8393, 0.9989], ["Ga", 0.4948, 0.0, 0.998], ["Ga", 0.6675, 0.3505, 0.0012], ["Ga", 0.8145, 0.6413, 0.9998], ["Ga", 0.8321, 0.1726, 0.9981], ["N", 0.1714, 0.6684, 0.013], ["N", 0.3307, 0.0036, 0.0126], ["N", 0.1637, 0.16, 0.0108], ["N", 0.3302, 0.4982, 0.0131], ["N", 0.4999, 0.836, 0.0124], ["N", 0.4956, 0.3327, 0.014], ["N", 0.6677, 0.6715, 0.0131], ["N", 0.8337, 0.0041, 0.0119], ["N", 0.6606, 0.1731, 0.0106], ["N", 0.8417, 0.4986, 0.015], ["N", 0.9898, 0.8231, 0.0093], ["N", 0.0028, 0.3347, 0.012], ["Ga", 0.1671, 0.6648, 0.0509], ["Ga", 0.3356, 0.0029, 0.0506], ["Ga", 0.1662, 0.1656, 0.0489], ["Ga", 0.3299, 0.4993, 0.051], ["Ga", 0.5002, 0.834, 0.0498], ["Ga", 0.4991, 0.3306, 0.0515], ["Ga", 0.6689, 0.6702, 0.0512], ["Ga", 0.8339, 0.0015, 0.0494], ["Ga", 0.6663, 0.1672, 0.0492], ["Ga", 0.8351, 0.4996, 0.0515], ["Ga", 0.9966, 0.8329, 0.0498], ["Ga", 1.0, 0.3329, 0.0496], ["N", 0.0, 0.5, 0.0629], ["N", 0.1667, 0.8333, 0.0629], ["N", 0.0, 0.0, 0.0629], ["N", 0.1667, 0.3333, 0.0629], ["N", 0.3333, 0.6667, 0.0629], ["N", 0.3333, 0.1667, 0.0629], ["N", 0.5, 0.5, 0.0629], ["N", 0.6667, 0.8333, 0.0629], ["N", 0.5, 0.0, 0.0629], ["N", 0.6667, 0.3333, 0.0629], ["N", 0.8333, 0.6667, 0.0629], ["N", 0.8333, 0.1667, 0.0629], ["Ga", 0.0, 0.5, 0.1009], ["Ga", 0.1667, 0.8333, 0.1009], ["Ga", 0.0, 0.0, 0.1009], ["Ga", 0.1667, 0.3333, 0.1009], ["Ga", 0.3333, 0.6667, 0.1009], ["Ga", 0.3333, 0.1667, 0.1009], ["Ga", 0.5, 0.5, 0.1009], ["Ga", 0.6667, 0.8333, 0.1009], ["Ga", 0.5, 0.0, 0.1009], ["Ga", 0.6667, 0.3333, 0.1009], ["Ga", 0.8333, 0.6667, 0.1009], ["Ga", 0.8333, 0.1667, 0.1009], ["N", 0.1667, 0.6667, 0.1134], ["N", 0.3333, 1.0, 0.1134], ["N", 0.1667, 0.1667, 0.1134], ["N", 0.3333, 0.5, 0.1134], ["N", 0.5, 0.8333, 0.1134], ["N", 0.5, 0.3333, 0.1134], ["N", 0.6667, 0.6667, 0.1134], ["N", 0.8333, 1.0, 0.1134], ["N", 0.6667, 0.1667, 0.1134], ["N", 0.8333, 0.5, 0.1134], ["N", 0.0, 0.8333, 0.1134], ["N", 1.0, 0.3333, 0.1134], ["Ga", 0.1667, 0.6667, 0.1514], ["Ga", 0.3333, 1.0, 0.1514], ["Ga", 0.1667, 0.1667, 0.1514], ["Ga", 0.3333, 0.5, 0.1514], ["Ga", 0.5, 0.8333, 0.1514], ["Ga", 0.5, 0.3333, 0.1514], ["Ga", 0.6667, 0.6667, 0.1514], ["Ga", 0.8333, 1.0, 0.1514], ["Ga", 0.6667, 0.1667, 0.1514], ["Ga", 0.8333, 0.5, 0.1514], ["Ga", 0.0, 0.8333, 0.1514], ["Ga", 1.0, 0.3333, 0.1514], ["N", 0.0, 0.5, 0.1638], ["N", 0.1667, 0.8333, 0.1638], ["N", 0.0, 0.0, 0.1638], ["N", 0.1667, 0.3333, 0.1638], ["N", 0.3333, 0.6667, 0.1638], ["N", 0.3333, 0.1667, 0.1638], ["N", 0.5, 0.5, 0.1638], ["N", 0.6667, 0.8333, 0.1638], ["N", 0.5, 0.0, 0.1638], ["N", 0.6667, 0.3333, 0.1638], ["N", 0.8333, 0.6667, 0.1638], ["N", 0.8333, 0.1667, 0.1638], ["Ga", 0.0, 0.5, 0.2019], ["Ga", 0.1667, 0.8333, 0.2019], ["Ga", 0.0, 0.0, 0.2019], ["Ga", 0.1667, 0.3333, 0.2019], ["Ga", 0.3333, 0.6667, 0.2019], ["Ga", 0.3333, 0.1667, 0.2019], ["Ga", 0.5, 0.5, 0.2019], ["Ga", 0.6667, 0.8333, 0.2019], ["Ga", 0.5, 0.0, 0.2019], ["Ga", 0.6667, 0.3333, 0.2019], ["Ga", 0.8333, 0.6667, 0.2019], ["Ga", 0.8333, 0.1667, 0.2019], ["N", 0.1667, 0.6667, 0.2143], ["N", 0.3333, 1.0, 0.2143], ["N", 0.1667, 0.1667, 0.2143], ["N", 0.3333, 0.5, 0.2143], ["N", 0.5, 0.8333, 0.2143], ["N", 0.5, 0.3333, 0.2143], ["N", 0.6667, 0.6667, 0.2143], ["N", 0.8333, 1.0, 0.2143], ["N", 0.6667, 0.1667, 0.2143], ["N", 0.8333, 0.5, 0.2143], ["N", 0.0, 0.8333, 0.2143], ["N", 1.0, 0.3333, 0.2143], ["H", 0.3333, 1.0, 0.2341], ["H", 0.1667, 0.1667, 0.2341], ["H", 0.3333, 0.5, 0.2341], ["H", 0.5, 0.8333, 0.2341], ["H", 0.6667, 0.6667, 0.2341], ["H", 0.6667, 0.1667, 0.2341], ["H", 0.8333, 0.5, 0.2341], ["H", 0.0, 0.8333, 0.2341], ["H", 1.0, 0.3333, 0.2341], ["O", 0.8214, 0.0641, 0.9107], ["O", 0.1509, 0.3134, 0.5809], ["Ba", 0.3855, 0.6925, 0.7656], ["O", 0.7798, 0.5818, 0.7854], ["O", 0.39, 0.9975, 0.6314], ["Mg", 0.9666, 0.5013, 0.6465], ["Ba", 0.986, 0.0602, 0.8367], ["Mg", 0.162, 0.4921, 0.9494], ["O", 0.6102, 0.2724, 0.7623], ["O", 0.1221, 0.6687, 0.6309], ["Ba", 0.0368, 0.7722, 0.94], ["O", 0.1751, 0.5421, 0.7257], ["O", 0.909, 0.4053, 0.7482], ["O", 0.5575, 0.6676, 0.7933], ["Ba", 0.9872, 0.9676, 0.596], ["Mg", 0.8659, 0.0606, 0.7765], ["Ba", 0.2711, 0.7208, 0.8931], ["Ba", 0.3357, 0.1606, 0.6602], ["Mg", 0.4178, 0.1617, 0.7497], ["O", 0.5145, 0.0648, 0.5786], ["O", 0.3444, 0.2858, 0.7357], ["O", 0.0193, 0.1212, 0.7489], ["O", 0.8249, 0.179, 0.9635], ["O", 0.3806, 0.2007, 0.9629], ["O", 0.1662, 0.022, 0.6966], ["O", 0.7107, 0.0071, 0.7512], ["Ba", 0.0725, 0.8246, 0.7861], ["O", 0.9266, 0.2286, 0.7982], ["Mg", 0.04, 0.3825, 0.7735], ["O", 0.2731, 0.0786, 0.7762], ["Mg", 0.2604, 0.4234, 0.7336], ["O", 0.292, 0.8211, 0.6852], ["Mg", 0.9866, 0.311, 0.5951], ["Mg", 0.2626, 0.9299, 0.7126], ["Ba", 0.2626, 0.556, 0.6122], ["O", 0.5722, 0.1603, 0.9142], ["Mg", 0.3037, 0.1098, 0.8145], ["O", 0.238, 0.9766, 0.9164], ["O", 0.7109, 0.5283, 0.7242], ["Mg", 0.3074, 0.3069, 0.5985], ["O", 0.0012, 0.4883, 0.5814], ["Ba", 0.6116, 0.7596, 0.8725], ["Mg", 0.1434, 0.6569, 0.7007], ["Mg", 0.6266, 0.0215, 0.9017], ["Ba", 0.59, 0.9286, 0.6085], ["Ba", 0.1255, 0.1571, 0.9238], ["O", 0.5008, 0.2048, 0.8266], ["Mg", 0.9864, 0.3724, 0.7123], ["O", 0.4577, 0.5876, 0.7253], ["O", 0.9048, 0.9084, 0.6382], ["Mg", 0.8633, 0.0771, 0.7239], ["O", 0.3857, 0.3568, 0.9037], ["O", 0.8214, 0.1605, 0.5807], ["Mg", 0.4086, 0.0721, 0.939], ["Mg", 0.8115, 0.0108, 0.9473], ["O", 0.8548, 0.6526, 0.5835], ["Mg", 0.3021, 0.8121, 0.6478], ["O", 0.3387, 0.6452, 0.9641], ["Ba", 0.6815, 0.6422, 0.6189], ["O", 0.2128, 0.9245, 0.8315], ["O", 0.2302, 0.4037, 0.7714], ["O", 0.2486, 0.303, 0.6347], ["Mg", 0.7476, 0.7281, 0.8071], ["Ba", 0.9763, 0.1625, 0.6605], ["Mg", 0.032, 0.6671, 0.5977], ["Ba", 0.7808, 0.3519, 0.8116], ["Ba", 0.4719, 0.9618, 0.8245], ["O", 0.5001, 0.8257, 0.9132], ["O", 0.9438, 0.6002, 0.9065], ["O", 0.7842, 0.4899, 0.6386], ["O", 0.4598, 0.0473, 0.7253], ["O", 0.1128, 0.2668, 0.8691], ["O", 0.2974, 0.1449, 0.5823], ["Mg", 0.069, 0.5979, 0.7486], ["Ba", 0.4181, 0.1712, 0.8784], ["O", 0.8041, 0.7608, 0.8435], ["O", 0.1572, 0.8465, 0.5813], ["O", 0.7927, 0.193, 0.707], ["O", 0.5833, 0.9811, 0.8639], ["O", 0.0192, 0.5309, 0.9645], ["Mg", 0.1559, 0.1528, 0.7199], ["Ba", 0.9773, 0.6949, 0.8592], ["O", 0.4462, 0.9605, 0.9642], ["O", 0.8086, 0.9162, 0.7018], ["O", 0.6596, 0.8383, 0.9638], ["O", 0.4909, 0.3992, 0.6807], ["Ba", 0.4524, 0.4613, 0.9456], ["O", 0.8823, 0.9068, 0.791], ["Ba", 0.9351, 0.8066, 0.6827], ["O", 0.9862, 0.5002, 0.684], ["Ba", 0.4846, 0.4137, 0.7914], ["O", 0.1882, 0.341, 0.9633], ["O", 0.1293, 0.5966, 0.7837], ["O", 0.3803, 0.7322, 0.5803], ["Ba", 0.9404, 0.3246, 0.8859], ["O", 0.4829, 0.469, 0.5847], ["Ba", 0.1823, 0.4487, 0.8265], ["Mg", 0.4874, 0.8206, 0.9499], ["Mg", 0.5111, 0.4453, 0.7177], ["O", 0.9657, 0.4698, 0.8458], ["Mg", 0.7617, 0.4594, 0.7545], ["Ba", 0.7134, 0.3746, 0.6861], ["Mg", 0.276, 0.4256, 0.8857], ["O", 0.2149, 0.2222, 0.8136], ["O", 0.3551, 0.5935, 0.8636], ["O", 0.1151, 0.2898, 0.7028], ["Ba", 0.7303, 0.7525, 0.7462], ["Ba", 0.3414, 0.5057, 0.675], ["Ba", 0.7807, 0.3655, 0.9388], ["Mg", 0.1769, 0.199, 0.7752], ["Ba", 0.557, 0.905, 0.6972], ["O", 0.9362, 0.3246, 0.6303], ["Ba", 0.7182, 0.3276, 0.6015], ["Mg", 0.6693, 0.1581, 0.741], ["O", 0.9729, 0.9815, 0.9607], ["Mg", 0.3348, 0.9985, 0.5958], ["O", 0.1047, 0.7617, 0.7294], ["O", 0.7216, 0.8365, 0.5813], ["O", 0.1747, 0.4718, 0.9126], ["O", 0.4383, 0.7357, 0.6449], ["O", 0.7013, 0.4949, 0.9739]]}, "definitions": "The barrier for holes is the channel's valence edge less the insulator's, and that for electrons is the insulator's conduction edge less the channel's. By our own rule, the glass's valence edge passes over one filled level for every 20 anions, which in oxides usually puts it 0.2 to 0.7 eV under the highest, and with nitrogen can put it further. Its conduction edge passes over up to as many empty levels that are spread over fewer than ten atoms.", "run_times": ["r²SCAN and HSE06 on the channel's crystal (4 atoms): 11 s on 16 vCPUs (Intel Xeon).", "melt, quench and vibrations of the glass with PET-MAD, 6 runs (108 atoms): 1,715 to 1,792 s each on 4 vCPUs (AMD EPYC).", "r²SCAN relaxation of the glass in the DFT code, 6 runs (108 atoms): 270 to 748 s each on 16 vCPUs (AMD EPYC, Intel Xeon).", "levels of the glass in the DFT code, once with HSE06 and twice with dielectric-dependent PBE0, 6 runs (108 atoms): 452 to 704 s each on 16 vCPUs (AMD EPYC, Intel Xeon).", "melt and quench of the insulator on the channel with PET-MAD, 10 runs (289 atoms): 1,244 to 2,192 s each on 16 vCPUs (AMD EPYC).", "r²SCAN relaxation of the stack in the DFT code, 10 runs (379 atoms): 431 to 1,512 s each on 16 vCPUs (AMD EPYC, Intel Xeon)."]}